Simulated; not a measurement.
{"formula": "FeInCr2O8", "space_group": "C2/m", "property": "magnetocrystalline anisotropy and orbital moments", "method": {"name": "r²SCAN with spin–orbit coupling, by second variation with a local stand-in for r²SCAN's exchange–correlation kernel in the spins' response", "program": "dft", "known_error": "On insulators with first-row d³ or high-spin d⁵ ions in our tests, it missed the measured anisotropy by up to 0.35 meV per magnetic atom."}, "notes": ["These values belong to the calculated collinear order, which may well not be the real one, and another order would have others.", "The finest k-mesh has 2,304 points, with 92 empty bands and a smearing of 0.1 eV.", "An element's sites are numbered as they come in the structure.", "The remaining notes are on the crystal's structure and ground state.", "In our tests on oxides, the gap in r²SCAN with a U missed measured ones by 0.5 eV on average, and was about as often too wide as too narrow.", "r²SCAN+U can choose the wrong magnetic order, or give one to a crystal that really has none."], "caution": "Some of these results are doubtful; see the notes after them.", "values": {"anisotropy_constant_MJ_per_m3": null}, "structure": {"cell": {"a": 8.377, "b": 5.595, "c": 6.502, "beta": 90.92}, "sites": [["Fe", "2a", 0, 0, 0], ["In", "2c", 0, 0, 0.5], ["Cr", "4i", 0.358, 0, 0.2459], ["O", "4i", 0.2293, 0, 0.0508], ["O", "4i", 0.2519, 0, 0.4576], ["O", "8j", 0.0271, 0.2423, 0.7618]], "relaxed_in": "r²SCAN+U (U = 2.5 eV on Fe and 1 eV on Cr)", "starting_structure": "a calculated one from the Open Quantum Materials Database"}, "ground_state": {"method": "r²SCAN+U", "program": "dft", "energy_above_hull_meV_per_atom": 88, "magnetic_order": "ferrimagnetic", "kind_of_order_is_decided_in_this_method": false}, "notes_on_the_results": {"notes": ["None of the figures below is given as a value, since r²SCAN loses the gap that the crystal has in its ground state.", "Spin–orbit coupling is added to the collinear state by second variation. In r²SCAN the spin moments within atomic spheres are Fe 3.66, Cr −0.61, O1 0.11, O3 0.07 μB. This calculation leaves out the U, so its moments and gap differ from the ground state's. The net spin moment gives μ₀M = 0.23 T. The magnetic atoms are taken to be those of Fe and Cr.", "The easiest direction comes out as [−0.30 0 1]. Spins along b cost 0.075 meV per magnetic atom more, and along [1 0 0.51], the hardest, 0.118. The barrier between the first two is K = 0.236 MJ/m³, to within about 0.002 from the k-points and their smearing.", "Orbital moments within atomic spheres, in second variation, with the spins along [−0.30 0 1] and then along b, and positive where parallel to the atom's spin: Fe 0.034 and 0.030; Cr −0.014 and −0.014 μB.", "In the calculated order, spins are opposed in all of the Cr–Fe pairs at 3.38 Å and in all at 3.44 Å. The real crystal's pattern can be another.", "The remaining notes are on the crystal's structure and ground state.", "The magnetic order is undecided, since the lowest states are too close to rank with confidence.", "In its magnetic order, a distortion shifts atoms by up to 0.01 Å, which is averaged out in the structure that is given."]}, "run_times": {"this_property": ["r²SCAN single point with force-theorem magnetic anisotropy, 2 runs (12 atoms, 288 k-points, spin-polarised): 89 s and 5.4 min (2,304-point k-mesh for the non-self-consistent bands) on 16 vCPUs (AMD EPYC).", "pymatgen, Ewald sums of magnetic dipoles: 1 s on 4 vCPUs (AMD EPYC).", "Together these used 1.8 vCPU-hours."]}}